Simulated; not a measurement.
{"material": "V₂B₃ on BP(110)", "family": "metallic compounds on III–V and II–VI semiconductors", "design": {"semiconductor": "BP", "face": "(110)", "contact": "V2B3"}, "name": "V₂B₃ on BP(110)", "semiconductor": "BP", "semiconductor_face": "(110)", "contact": "V2B3", "contact_structure": "relaxed from COD 1510956", "contact_space_group": "Cmcm", "spin": "none, so any magnetic order is left out", "terminating_element": null, "segregated_element": null, "method": "Periodic cells of alternating semiconductor and contact, each with two interfaces and its own orientation of the contact, which takes the strain. The learned potential PET-MAD chose each cell's endings and arrangement. Our DFT code then relaxed all but the semiconductor's middle in r²SCAN (PAW, 480 eV). A barrier joins r²SCAN's Fermi level to the bulk's HSE06 band edges through the electrostatic potential in that middle, with spin–orbit coupling in the valence edge. It and the interface energy are means of the cell's two interfaces. The interface energy is against the bulk semiconductor and the strained contact, whose strain energy is the learned potential's, at the chemical potentials given, which are in the middle of any range that is left free, and against the pure element for any added atoms. That with no reservoir has each cell at the potentials that favour it least, of those that the two crystals allow. A relaxation has settled once its forces are under 0.12 eV/Å and the next step promises under 0.03 eV, or once they are under 0.35 eV/Å and two steps have gained under 0.03 eV.", "check_against_measurements": {"summary": "This method failed its comparison with measurements on such contacts. Against 47 published barriers of cleanly laid contacts on III–V crystals, nearly all pure metals and two on an antimony-covered face, it was 0.30 eV off (root mean square), and 0.19 eV too low on average. The difference between two contacts on one crystal was 0.22 eV off, which is worse than the 0.17 eV of predicting none, though the difference between two semiconductors under one metal did beat that. These compounds, the ordered alloys and interface energies are unchecked. So these values are this method's, and aren't known to be a real contact's.", "properties": {}}, "notes": ["with one cell, the barrier is that of the arrangement found, and another search could give a different one", "every interface is clean and at 0 K; the search lets the outer 3 to 4 Å of each crystal mix, which for a reactive metal can take up most or all of the contact, as that may be only 11 Å thick", "the search is short and can miss the lowest arrangement, and the barriers have no image lowering or band bending", "the k-mesh is shifted to leave out the zone's centre, so states at a band's very edge aren't sampled; a negative barrier means that the Fermi level lies in the band, and its size is rough", "VASP supplied the band edges' small steps from the k-mesh to the true extrema, and the spin–orbit shift"], "electron_barrier_eV": 1.46, "hole_barrier_eV": 0.48, "hse06_band_gap_eV": 1.95, "interface_energy_J_per_m2": 2.48, "interface_energy_with_no_reservoir_J_per_m2": 2.68, "values_are": "means over the cells", "cells_without_a_result": 0, "barrier_standard_error_eV": 0.14, "barrier_standard_error_is": "from the 0.14 eV by which such a contact's cells usually scatter", "chemical_potentials_against_the_elements_eV": {"B": -0.48, "P": -0.48, "V": -1.39}, "cells": [{"contact_face": "(010)", "contact_strains_percent": [6.0, 1.7], "area_angstrom2": 58.1, "formula": "B117P48V48", "electron_barrier_eV": 1.46, "hole_barrier_eV": 0.48, "interface_energy_J_per_m2": 2.48, "rough_electron_barriers_at_the_semiconductors_upper_and_lower_faces_from_the_field_in_its_middle_eV": [1.55, 1.38], "k_mesh": [4, 4, 1], "largest_force_eV_per_angstrom": 0.078, "relaxation_settled": true, "thickest_mixed_layer_angstrom": 0.0, "contact_atoms": 120, "contact_atoms_over_3.6_angstrom_from_the_semiconductors": 84, "structure_from_the_learned_potential": {"lattice_angstrom": [[6.409, 0.0, 0.0], [0.0, 9.064, 0.0], [-0.009, 0.78, 37.3]], "species": ["B", "B", "B", "B", "B", "B", "V", "V", "V", "V", "V", "V", "B", "B", "B", "B", "B", "B", "B", "B", "B", "B", "B", "B", "V", "V", "V", "V", "V", "V", "B", "P", "P", "B", "B", "P", "P", "P", "P", "B", "B", "P", "P", "B", "B", "B", "P", "B", "P", "B", "P", "B", "P", "B", "P", "B", "P", "B", "P", "B", "P", "B", "P", "B", "P", "B", "P", "B", "P", "B", "P", "B", "P", "B", "P", "B", "P", "B", "P", "B", "P", "B", "P", "B", "P", "B", "P", "B", "P", "B", "P", "B", "P", "B", "P", "B", "P", "B", "P", "B", "P", "B", "P", "B", "P", "B", "P", "B", "P", "B", "B", "P", "P", "B", "B", "P", "P", "P", "P", "B", "B", "P", "P", "V", "V", "V", "V", "V", "V", "B", "B", "B", "B", "B", "B", "B", "B", "B", "B", "B", "B", "V", "V", "V", "V", "V", "V", "B", "B", "B", "B", "B", "B", "B", "B", "B", "B", "B", "B", "V", "V", "V", "V", "V", "V", "B", "B", "B", "B", "B", "B", "B", "B", "B", "B", "B", "B", "V", "V", "V", "V", "V", "V", "V", "V", "V", "V", "V", "V", "B", "B", "B", "B", "B", "B", "B", "B", "B", "B", "B", "B", "V", "V", "V", "V", "V", "V", "B", "B", "B", "B", "B", "B"], "cartesian_positions_angstrom": [[6.413, 3.578, -13.8], [3.209, 0.554, -13.773], [6.413, 0.554, -13.773], [3.209, 3.586, -13.766], [6.413, 6.606, -13.737], [3.208, 6.603, -13.708], [4.808, 2.07, -12.93], [1.609, 2.07, -12.93], [1.622, 5.098, -12.892], [4.795, 5.098, -12.891], [4.806, 8.105, -12.89], [1.611, 8.106, -12.891], [6.413, 3.548, -12.104], [6.414, 0.551, -12.047], [3.209, 0.558, -12.044], [3.209, 3.593, -12.036], [6.415, 6.612, -11.99], [3.209, 6.6, -11.92], [6.415, 5.063, -11.269], [3.211, 2.063, -11.227], [6.415, 2.063, -11.228], [6.416, 8.116, -11.173], [3.21, 8.138, -11.169], [3.21, 5.086, -11.096], [1.588, 3.533, -10.521], [4.83, 3.532, -10.521], [4.817, 0.586, -10.501], [1.604, 0.586, -10.5], [1.512, 6.606, -10.163], [4.906, 6.604, -10.163], [6.414, 4.968, -9.63], [3.21, 8.213, -9.098], [6.415, 8.298, -9.08], [4.795, 2.187, -8.755], [1.628, 2.186, -8.755], [3.21, 3.355, -8.668], [6.415, 3.342, -8.604], [1.602, 5.714, -7.32], [4.813, 5.713, -7.321], [3.208, 9.055, -7.208], [6.412, 9.056, -7.194], [1.606, 1.109, -7.181], [4.81, 1.109, -7.181], [3.207, 4.594, -7.192], [0.003, 4.588, -7.111], [4.807, 6.795, -5.65], [3.207, 3.424, -5.604], [4.805, 2.278, -5.587], [3.207, 7.914, -5.629], [1.606, 6.796, -5.65], [0.002, 3.41, -5.57], [1.609, 2.278, -5.587], [0.002, 7.912, -5.624], [0.0, 0.0, -4.006], [4.807, 5.665, -4.006], [0.0, 4.532, -4.006], [4.807, 1.133, -4.006], [3.205, 0.0, -4.006], [1.602, 5.665, -4.006], [3.205, 4.532, -4.006], [1.602, 1.133, -4.006], [1.602, 2.266, -2.403], [0.0, 7.931, -2.403], [1.602, 6.798, -2.403], [0.0, 3.399, -2.403], [4.807, 2.266, -2.403], [3.205, 7.931, -2.403], [4.807, 6.798, -2.403], [3.205, 3.399, -2.403], [3.205, 4.532, -0.801], [1.602, 1.133, -0.801], [3.205, 9.064, -0.801], [1.602, 5.665, -0.801], [6.409, 4.532, -0.801], [4.807, 1.133, -0.801], [6.409, 9.064, -0.801], [4.807, 5.665, -0.801], [4.807, 6.798, 0.801], [3.205, 3.399, 0.801], [4.807, 2.266, 0.801], [3.205, 7.931, 0.801], [1.602, 6.798, 0.801], [0.0, 3.399, 0.801], [1.602, 2.266, 0.801], [0.0, 7.931, 0.801], [0.0, 0.0, 2.403], [4.807, 5.665, 2.403], [0.0, 4.532, 2.403], [4.807, 1.133, 2.403], [3.205, 0.0, 2.403], [1.602, 5.665, 2.403], [3.205, 4.532, 2.403], [1.602, 1.133, 2.403], [1.602, 2.266, 4.006], [0.0, 7.931, 4.006], [1.602, 6.798, 4.006], [0.0, 3.399, 4.006], [4.807, 2.266, 4.006], [3.205, 7.931, 4.006], [4.807, 6.798, 4.006], [3.205, 3.399, 4.006], [3.202, 4.555, 5.578], [1.6, 1.099, 5.617], [3.202, -0.021, 5.663], [1.6, 5.697, 5.597], [-0.002, 4.554, 5.578], [4.804, 1.099, 5.617], [-0.002, -0.021, 5.663], [4.804, 5.697, 5.597], [4.803, 6.86, 7.18], [1.598, 6.86, 7.18], [3.2, 3.367, 7.147], [6.405, 3.367, 7.147], [4.802, 2.253, 7.169], [1.598, 2.253, 7.169], [3.201, 7.982, 7.367], [6.406, 7.982, 7.367], [1.597, 5.596, 8.626], [4.802, 5.596, 8.626], [6.405, 4.424, 8.713], [3.201, 4.424, 8.714], [4.799, 1.454, 9.036], [1.594, 1.454, 9.036], [3.2, 8.971, 10.162], [6.404, 8.971, 10.162], [3.199, 2.861, 10.438], [6.404, 2.861, 10.438], [6.402, 5.765, 10.441], [3.198, 5.765, 10.441], [4.801, 7.377, 10.991], [1.597, 7.377, 10.991], [1.597, 1.35, 11.1], [4.801, 1.35, 11.1], [4.801, 4.344, 11.153], [1.596, 4.344, 11.153], [1.596, 8.883, 11.855], [4.8, 8.883, 11.855], [1.596, 5.884, 11.947], [4.801, 5.884, 11.947], [1.595, 2.842, 11.972], [4.8, 2.842, 11.972], [3.198, 7.393, 12.77], [6.403, 7.393, 12.77], [6.402, 1.324, 12.809], [3.198, 1.324, 12.809], [3.199, 4.364, 12.844], [6.404, 4.364, 12.844], [4.8, 8.89, 13.624], [1.596, 8.89, 13.624], [1.596, 5.881, 13.67], [4.801, 5.881, 13.67], [1.596, 2.845, 13.69], [4.801, 2.845, 13.69], [1.596, 1.326, 14.504], [4.8, 1.326, 14.504], [1.596, 4.366, 14.519], [4.801, 4.366, 14.519], [1.596, 7.392, 14.495], [4.801, 7.392, 14.495], [6.403, 2.845, 15.362], [3.198, 2.845, 15.363], [6.403, 5.878, 15.355], [3.198, 5.878, 15.355], [6.403, 8.891, 15.34], [3.198, 8.891, 15.34], [1.596, 1.332, 16.221], [4.8, 1.332, 16.221], [1.596, 4.362, 16.229], [4.8, 4.362, 16.229], [1.596, 7.386, 16.216], [4.8, 7.386, 16.216], [1.596, 2.848, 17.15], [4.8, 2.848, 17.15], [1.596, 5.875, 17.15], [4.8, 5.875, 17.15], [1.596, 8.891, 17.149], [4.8, 8.891, 17.149], [6.402, 1.336, 17.766], [3.198, 1.336, 17.766], [6.402, 4.362, 17.771], [3.198, 4.362, 17.772], [6.402, 7.383, 17.765], [3.198, 7.383, 17.766], [1.597, 2.85, 19.432], [4.8, 2.85, 19.431], [1.596, 5.875, 19.437], [4.8, 5.875, 19.437], [1.596, 8.892, 19.437], [4.8, 8.892, 19.437], [6.402, 1.336, 20.048], [3.198, 1.336, 20.053], [6.402, 4.363, 20.052], [3.198, 4.364, 20.052], [6.402, 7.382, 20.052], [3.198, 7.382, 20.052], [6.402, 2.847, 20.97], [3.198, 2.85, 20.975], [6.402, 5.877, 20.981], [3.198, 5.878, 20.986], [6.402, 8.889, 20.982], [3.198, 8.887, 20.985], [1.599, 1.334, 21.845], [4.799, 1.334, 21.845], [1.602, 4.365, 21.842], [4.797, 4.365, 21.842], [1.6, 7.383, 21.861], [4.798, 7.383, 21.861], [6.404, 2.844, 22.678], [3.199, 2.852, 22.689], [6.404, 5.882, 22.698], [3.199, 5.884, 22.706], [6.404, 8.886, 22.699], [3.199, 8.881, 22.707]]}, "structure_relaxed_in_r2scan": {"lattice_angstrom": [[6.409, 0.0, 0.0], [0.0, 9.064, 0.0], [-0.011, 0.784, 37.306]], "species": ["B", "B", "B", "B", "B", "B", "V", "V", "V", "V", "V", "V", "B", "B", "B", "B", "B", "B", "B", "B", "B", "B", "B", "B", "V", "V", "V", "V", "V", "V", "B", "P", "P", "B", "B", "P", "P", "P", "P", "B", "B", "P", "P", "B", "B", "B", "P", "B", "P", "B", "P", "B", "P", "B", "P", "B", "P", "B", "P", "B", "P", "B", "P", "B", "P", "B", "P", "B", "P", "B", "P", "B", "P", "B", "P", "B", "P", "B", "P", "B", "P", "B", "P", "B", "P", "B", "P", "B", "P", "B", "P", "B", "P", "B", "P", "B", "P", "B", "P", "B", "P", "B", "P", "B", "P", "B", "P", "B", "P", "B", "B", "P", "P", "B", "B", "P", "P", "P", "P", "B", "B", "P", "P", "V", "V", "V", "V", "V", "V", "B", "B", "B", "B", "B", "B", "B", "B", "B", "B", "B", "B", "V", "V", "V", "V", "V", "V", "B", "B", "B", "B", "B", "B", "B", "B", "B", "B", "B", "B", "V", "V", "V", "V", "V", "V", "B", "B", "B", "B", "B", "B", "B", "B", "B", "B", "B", "B", "V", "V", "V", "V", "V", "V", "V", "V", "V", "V", "V", "V", "B", "B", "B", "B", "B", "B", "B", "B", "B", "B", "B", "B", "V", "V", "V", "V", "V", "V", "B", "B", "B", "B", "B", "B"], "cartesian_positions_angstrom": [[6.413, 3.574, -13.793], [3.209, 0.559, -13.767], [6.413, 0.555, -13.763], [3.209, 3.583, -13.766], [6.413, 6.602, -13.748], [3.209, 6.6, -13.713], [4.81, 2.064, -12.924], [1.607, 2.064, -12.924], [1.618, 5.097, -12.886], [4.8, 5.097, -12.886], [4.807, 8.109, -12.899], [1.61, 8.109, -12.899], [6.413, 3.563, -12.108], [6.413, 0.556, -12.044], [3.208, 0.56, -12.046], [3.209, 3.588, -12.047], [6.413, 6.612, -12.005], [3.209, 6.589, -11.926], [6.413, 5.069, -11.253], [3.208, 2.069, -11.225], [6.413, 2.073, -11.222], [6.413, 8.113, -11.18], [3.208, 8.133, -11.174], [3.208, 5.072, -11.106], [1.565, 3.54, -10.515], [4.853, 3.54, -10.515], [4.816, 0.558, -10.5], [1.601, 0.558, -10.5], [1.501, 6.65, -10.189], [4.915, 6.651, -10.189], [6.413, 5.002, -9.603], [3.209, 8.248, -9.083], [6.413, 8.316, -9.062], [4.788, 2.176, -8.768], [1.628, 2.176, -8.768], [3.208, 3.326, -8.666], [6.412, 3.346, -8.599], [1.595, 5.711, -7.326], [4.816, 5.711, -7.326], [3.206, 9.047, -7.205], [6.41, 9.048, -7.19], [1.6, 1.102, -7.185], [4.811, 1.102, -7.185], [3.205, 4.592, -7.221], [0.001, 4.583, -7.104], [4.804, 6.791, -5.652], [3.206, 3.424, -5.613], [4.801, 2.272, -5.596], [3.203, 7.916, -5.619], [1.603, 6.791, -5.651], [0.001, 3.4, -5.568], [1.609, 2.272, -5.596], [-0.001, 7.912, -5.615], [0.0, 0.0, -4.006], [4.807, 5.665, -4.006], [0.0, 4.532, -4.006], [4.807, 1.133, -4.006], [3.205, 0.0, -4.006], [1.602, 5.665, -4.006], [3.205, 4.532, -4.006], [1.602, 1.133, -4.006], [1.602, 2.266, -2.403], [0.0, 7.931, -2.403], [1.602, 6.798, -2.403], [0.0, 3.399, -2.403], [4.807, 2.266, -2.403], [3.205, 7.931, -2.403], [4.807, 6.798, -2.403], [3.205, 3.399, -2.403], [3.205, 4.532, -0.801], [1.602, 1.133, -0.801], [3.205, 9.064, -0.801], [1.602, 5.665, -0.801], [6.409, 4.532, -0.801], [4.807, 1.133, -0.801], [6.409, 9.064, -0.801], [4.807, 5.665, -0.801], [4.807, 6.798, 0.801], [3.205, 3.399, 0.801], [4.807, 2.266, 0.801], [3.205, 7.931, 0.801], [1.602, 6.798, 0.801], [0.0, 3.399, 0.801], [1.602, 2.266, 0.801], [0.0, 7.931, 0.801], [0.0, 0.0, 2.403], [4.807, 5.665, 2.403], [0.0, 4.532, 2.403], [4.807, 1.133, 2.403], [3.205, 0.0, 2.403], [1.602, 5.665, 2.403], [3.205, 4.532, 2.403], [1.602, 1.133, 2.403], [1.602, 2.266, 4.006], [0.0, 7.931, 4.006], [1.602, 6.798, 4.006], [0.0, 3.399, 4.006], [4.807, 2.266, 4.006], [3.205, 7.931, 4.006], [4.807, 6.798, 4.006], [3.205, 3.399, 4.006], [3.203, 4.548, 5.592], [1.6, 1.103, 5.604], [3.202, -0.021, 5.661], [1.601, 5.691, 5.599], [-0.002, 4.548, 5.592], [4.804, 1.103, 5.604], [-0.002, -0.021, 5.661], [4.806, 5.691, 5.599], [4.804, 6.856, 7.184], [1.6, 6.856, 7.184], [3.202, 3.354, 7.16], [6.406, 3.354, 7.16], [4.804, 2.242, 7.168], [1.599, 2.242, 7.168], [3.202, 7.973, 7.358], [6.407, 7.973, 7.358], [1.598, 5.588, 8.611], [4.803, 5.588, 8.611], [6.406, 4.438, 8.727], [3.201, 4.438, 8.727], [4.802, 1.444, 9.005], [1.599, 1.444, 9.005], [3.2, 9.02, 10.182], [6.405, 9.02, 10.182], [3.2, 2.834, 10.427], [6.404, 2.834, 10.427], [6.404, 5.799, 10.429], [3.2, 5.799, 10.429], [4.801, 7.38, 10.992], [1.597, 7.38, 10.992], [1.597, 1.359, 11.114], [4.801, 1.359, 11.114], [4.801, 4.365, 11.137], [1.597, 4.365, 11.137], [1.597, 8.888, 11.864], [4.802, 8.888, 11.864], [1.597, 5.901, 11.954], [4.801, 5.901, 11.954], [1.597, 2.857, 11.963], [4.801, 2.857, 11.963], [3.199, 7.4, 12.757], [6.404, 7.401, 12.758], [6.403, 1.343, 12.818], [3.199, 1.342, 12.817], [3.199, 4.371, 12.826], [6.404, 4.371, 12.826], [4.801, 8.896, 13.631], [1.597, 8.896, 13.631], [1.597, 5.885, 13.668], [4.801, 5.885, 13.668], [1.596, 2.857, 13.68], [4.801, 2.857, 13.68], [1.596, 1.334, 14.498], [4.801, 1.334, 14.498], [1.596, 4.369, 14.513], [4.801, 4.369, 14.513], [1.597, 7.398, 14.494], [4.801, 7.398, 14.494], [6.403, 2.849, 15.371], [3.199, 2.85, 15.369], [6.403, 5.886, 15.369], [3.198, 5.884, 15.369], [6.403, 8.889, 15.354], [3.198, 8.891, 15.355], [1.596, 1.339, 16.219], [4.801, 1.339, 16.219], [1.596, 4.367, 16.227], [4.801, 4.367, 16.227], [1.597, 7.388, 16.217], [4.8, 7.388, 16.217], [1.597, 2.851, 17.147], [4.8, 2.851, 17.147], [1.596, 5.879, 17.149], [4.801, 5.879, 17.149], [1.596, 8.896, 17.148], [4.801, 8.896, 17.148], [6.403, 1.342, 17.767], [3.198, 1.34, 17.769], [6.403, 4.364, 17.772], [3.198, 4.366, 17.772], [6.403, 7.39, 17.768], [3.198, 7.388, 17.768], [1.597, 2.852, 19.434], [4.799, 2.852, 19.434], [1.596, 5.876, 19.44], [4.8, 5.876, 19.44], [1.596, 8.892, 19.442], [4.8, 8.892, 19.442], [6.403, 1.338, 20.057], [3.198, 1.338, 20.061], [6.403, 4.365, 20.062], [3.198, 4.366, 20.062], [6.403, 7.385, 20.059], [3.198, 7.384, 20.062], [6.403, 2.849, 20.979], [3.198, 2.854, 20.983], [6.403, 5.877, 20.986], [3.198, 5.877, 20.993], [6.403, 8.893, 20.988], [3.198, 8.89, 20.993], [1.595, 1.331, 21.849], [4.802, 1.331, 21.849], [1.597, 4.373, 21.841], [4.799, 4.373, 21.841], [1.596, 7.384, 21.853], [4.8, 7.384, 21.853], [6.403, 2.844, 22.688], [3.198, 2.851, 22.696], [6.403, 5.882, 22.701], [3.198, 5.888, 22.715], [6.403, 8.889, 22.708], [3.198, 8.882, 22.717]]}}], "notes_on_the_results": {"notes": ["the search could add or remove atoms at the chemical potentials given, as if from a reservoir, and the interface energy includes what that gained; had the two crystals been their only source, with pure elements left over, the same cells would give 2.68 J/m², or less if those elements reacted in turn"]}, "run_times": ["structure search with the learned potential PET-MAD (213 atoms): 1,315 s on 16 vCPUs (AMD EPYC).", "r²SCAN relaxation in our DFT code (213 atoms): 101 s on 16 vCPUs (AMD EPYC).", "r²SCAN single point in our DFT code (213 atoms): 898 s on 16 vCPUs (AMD EPYC)."]}